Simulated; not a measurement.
{"formula": "SrMgPt", "space_group": "P4/nmm", "property": "Bader charges", "method": {"name": "r²SCAN, with Bader's analysis of the density", "program": "our DFT code", "known_error": "In our tests on over 100 crystals, our DFT code's and VASP's mean charges of an element differed by 0.01 e in the median, and by about 0.3 e at most, in perchlorates, where our DFT code's match a calculation with all the electrons."}, "notes": ["A Bader charge is not an oxidation state: in a salt it's usually smaller, and in an alloy it also counts how the atoms share the space.", "Our own script averages the atoms' charges, and gives any maximum of the density on a bond between two like atoms of a non-metal or metalloid to those atoms.", "Electrons between the atoms, as in an electride, count as an atom's unless the density has a maximum there.", "The values leave out spin–orbit coupling."], "values": {"mean_charges_e": {"Sr": 1.3, "Mg": 1.47, "Pt": -2.78}, "mean_basin_volumes_Å3": {"Sr": 21.1, "Mg": 7.0, "Pt": 45.4}}, "structure": {"origin_choice": 2, "cell": {"a": 4.367, "c": 7.719}, "sites": [["Sr", "2c", 0.25, 0.25, 0.348], ["Mg", "2a", 0.75, 0.25, 0], ["Pt", "2c", 0.25, 0.25, 0.7884]], "relaxed_in": "r²SCAN", "starting_structure": "a calculated one from the Open Quantum Materials Database"}, "ground_state": {"method": "r²SCAN", "program": "our DFT code", "energy_above_hull_meV_per_atom": 0, "magnetic_order": "none"}, "run_times": {"this_property": ["Our DFT code, r²SCAN single point with Bader charges (6 atoms, 576 k-points): 13 s on 4 vCPUs (AMD EPYC)."]}}